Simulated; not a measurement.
{"formula": "Rb3La3PaSe8", "space_group": "R-3m", "property": "band gap and magnetic moments under pressure", "method": {"name": "r²SCAN+rVV10, from cells of slightly less and more volume with the shape and atoms relaxed, at 0 K", "program": "dft", "known_error": "In our tests of r²SCAN on nine mostly stiff crystals without moments, the gap's dE/d ln V was on average 1.0 eV from the measured one and its dE/dP 7 meV per GPa, though a soft crystal's error per GPa can be many times that, and those tests say nothing of a magnet's slopes."}, "notes": ["The slopes leave out spin–orbit coupling, which can change them.", "The remaining notes are on the crystal's structure and ground state.", "Few compounds of Pa have been made, so a missing competing phase is likelier than usual.", "A partly filled 5f shell has several states in r²SCAN, and a calculation can end in one that is up to 0.1 eV per atom above the lowest, with another gap and another ranking of the magnetic orders.", "r²SCAN puts the filled 5f levels of protactinium too high and the empty ones too low, so the real gap may be much wider than r²SCAN's.", "With spin–orbit coupling a gap in r²SCAN+rVV10 is usually too narrow, so it needn't be nearer the real one than the gap without.", "r²SCAN+rVV10 can choose the wrong magnetic order, or give one to a crystal that really has none."], "caution": "The crystal's structure or ground state is in some doubt; see the notes after the results.", "structure": {"cell": {"a": 8.769, "c": 23.9}, "sites": [["Rb", "9d", 0.5, 0, 0.5], ["La", "9e", 0.5, 0, 0], ["Pa", "3a", 0, 0, 0], ["Se", "6c", 0, 0, 0.2653], ["Se", "18h", 0.1596, 0.8404, 0.0655]], "relaxed_in": "r²SCAN+rVV10", "starting_structure": "a calculated one from the Alexandria database"}, "values": {"gap_slope_with_pressure_meV_per_GPa": -64.9, "gap_slope_with_log_volume_eV": 2.0, "least_direct_gap_slope_with_log_volume_eV": 1.99, "log_moment_slope_with_log_volume": 0.1, "hydrostatic_bulk_modulus_GPa": 30.8}, "ground_state": {"method": "r²SCAN+rVV10", "program": "dft", "energy_above_hull_meV_per_atom": 22, "band_gap_eV": 0.79, "band_gap_with_spin_orbit_eV": 0.65, "magnetic_order": "antiferromagnetic", "kind_of_order_is_decided_in_this_method": false}, "notes_on_the_results": {"notes": ["With 2% less and more volume (steps of 0.02 in ln V), and the shape and atoms relaxed, in the same magnetic order, the pressure changes by +0.64 and −0.59 GPa, which is a bulk modulus of 30.8 GPa. Each 1% of volume changes a by 0.25% and c by 0.50%.", "The r²SCAN+rVV10 gap changes by −41 meV when squeezed and by +39 meV when stretched, so dE/d ln V is 2.00 eV and dE/dP is −64.9 meV per GPa.", "The gap stays direct, so the least direct gap has nearly the same slope.", "The integral of the spin density's size, which is 0.09 μB per atom, changes by −0.20% when squeezed and by +0.20% when stretched, so d ln m/d ln V is 0.10.", "The remaining notes are on the crystal's structure and ground state.", "The ground state's moments on protactinium are the spins alone, without the orbital moments that spin–orbit coupling brings. The real moments on protactinium, and their order, may be quite different, or they may vanish.", "The magnetic order is undecided, since the lowest states are too close to rank with confidence. The spins lie 8.8 Å or more apart and hardly couple, so they would be paramagnetic at all but the lowest temperatures.", "The ground state's band edges weren't searched for again with spin–orbit coupling, so its gap with that may be too wide."]}, "run_times": {"this_property": ["r²SCAN+rVV10 relaxation in a fixed cell, 7 runs (30 atoms, 36 k-points, spin-polarised): from 4.4 min (1 step) to 13 min (4 steps) on 16 vCPUs, summing to 58 min.", "r²SCAN+rVV10 single point with band energies, 3 runs (30 atoms, 36 k-points, bands at 32 k-points, spin-polarised): 78 to 98 s each on 16 vCPUs (Intel Xeon), summing to 4.5 min.", "Together these used 17 vCPU-hours."]}}